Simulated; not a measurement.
{"formula": "Cr3Sb(PO4)4", "space_group": "Pm", "property": "magnetic ordering temperature, exchange couplings and magnons", "method": {"name": "r²SCAN+U (U = 1 eV on Cr) fit to collinear orders' energies, with a classical Monte Carlo", "program": "The DFT code and UppASD 6.0.2", "known_error": "On oxides and fluorides with a U it was mostly too low, and came within a quarter of the measured ordering temperature for 7 of 9 in our first test but only 1 of 11 in a second, where it gave 0.1 to 2 times the measured one, and it was far too high for a ferromagnetic iodide."}, "notes": ["These values belong to the calculated collinear order, which may well not be the real one, and another order would have others.", "The couplings are from the energies of collinear orders, with the relaxed crystal held. 25 runs were made, in cells of up to 48 atoms. The k-meshes have 16 to 36 points.", "The model leaves out anisotropy, which can hold a collinear order against a small gain.", "The Curie–Weiss temperature is much rougher than an ordering temperature, and can have the wrong sign where couplings compete.", "A coupling's neighbours are the number of such pairs that an atom of its first site has, on average.", "With the same couplings, quantum spins S would have mean-field and Curie–Weiss temperatures (S + 1)/S times as large as these classical ones.", "With a U the couplings and magnons may still be too strong. Classical spins order too low, which can hide that in the temperature.", "An element's sites are numbered as they come in the structure.", "The values leave out spin–orbit coupling.", "The remaining notes are on the crystal's structure and ground state.", "In our tests on oxides, the gap in r²SCAN with a U missed measured ones by 0.5 eV on average, and was about as often too wide as too narrow.", "r²SCAN+U can choose the wrong magnetic order, or give one to a crystal that really has none."], "caution": "The crystal's structure or ground state is in some doubt; see the notes after the results.", "values": {"curie_temperature_K": null, "mean_field_temperature_K": null, "curie_weiss_temperature_K": 3.6, "model_keeps_the_order": false, "magnon_bandwidth_meV": null, "mean_spins_with_what_they_induce_μB": {"Cr1": 3.0, "Cr2": 3.0, "Cr3": 3.0}, "chief_couplings": [{"pair": "Cr1–Cr3", "distance_Å": 3.74, "neighbours": 2, "J_meV": 0.35}, {"pair": "Cr1–Cr3", "distance_Å": 3.79, "neighbours": 2, "J_meV": 0.15}, {"pair": "Cr1–Cr1", "distance_Å": 4.8, "neighbours": 2, "J_meV": 0.42}, {"pair": "Cr1–Cr1", "distance_Å": 5.75, "neighbours": 2, "J_meV": -0.24}, {"pair": "Cr1–Cr1", "distance_Å": 7.49, "neighbours": 4, "J_meV": 0.03}, {"pair": "Cr2–Cr2", "distance_Å": 4.8, "neighbours": 2, "J_meV": -0.39}, {"pair": "Cr2–Cr2", "distance_Å": 5.75, "neighbours": 2, "J_meV": -0.12}, {"pair": "Cr3–Cr3", "distance_Å": 4.8, "neighbours": 2, "J_meV": 0.43}, {"pair": "Cr3–Cr3", "distance_Å": 5.75, "neighbours": 2, "J_meV": -0.25}, {"pair": "Cr1–Cr2", "distance_Å": 5.11, "neighbours": 1, "J_meV": 0.34}, {"pair": "Cr1–Cr2", "distance_Å": 5.48, "neighbours": 1, "J_meV": 0.2}, {"pair": "Cr1–Cr2", "distance_Å": 5.73, "neighbours": 1, "J_meV": 0.44}, {"pair": "Cr1–Cr2", "distance_Å": 5.97, "neighbours": 1, "J_meV": 0.22}, {"pair": "Cr2–Cr3", "distance_Å": 5.35, "neighbours": 2, "J_meV": -0.36}]}, "structure": {"cell": {"a": 4.802, "b": 5.753, "c": 9.992, "beta": 90.65}, "sites": [["Cr", "1a", 0, 0, 0], ["Cr", "1a", 0.3673, 0, 0.4823], ["Cr", "1b", 0.508, 0.5, 0.0367], ["Sb", "1b", 0.8766, 0.5, 0.5391], ["P", "1a", 0.5616, 0, 0.1764], ["P", "1a", 0.7846, 0, 0.6743], ["P", "1b", 0.0702, 0.5, 0.8678], ["P", "1b", 0.3295, 0.5, 0.3355], ["O", "1a", 0.0783, 0, 0.6204], ["O", "1a", 0.2498, 0, 0.1517], ["O", "1a", 0.6214, 0, 0.326], ["O", "1a", 0.7806, 0, 0.8248], ["O", "1b", 0.1538, 0.5, 0.7245], ["O", "1b", 0.2647, 0.5, 0.1878], ["O", "1b", 0.6419, 0.5, 0.3604], ["O", "1b", 0.7575, 0.5, 0.8859], ["O", "2c", 0.2153, 0.2901, 0.9437], ["O", "2c", 0.1904, 0.2873, 0.4061], ["O", "2c", 0.609, 0.2021, 0.6062], ["O", "2c", 0.7133, 0.2059, 0.101]], "relaxed_in": "r²SCAN+U (U = 1 eV on Cr)", "starting_structure": "a calculated one from the Materials Project"}, "ground_state": {"method": "r²SCAN+U", "program": "dft", "energy_above_hull_meV_per_atom": 91, "magnetic_order": "ferromagnetic", "kind_of_order_is_decided_in_this_method": false}, "notes_on_the_results": {"notes": ["They are fitted to E = −Σ J e·e over pairs of unit vectors, so a positive J favours parallel spins. There are 16 couplings, out to 7.5 Å, which take in those of longer bonds. Of the couplings, 2 are too small to tell from none, and taken as none. The fit has no separate term for 2 bonds within that reach, the shortest at 7.49 Å, so their couplings are either missing or taken in by others. The fit misses the energies by 0.01 meV per spin, where those energies span 1.5 meV per spin.", "All of one atom's couplings add up to: Cr1 +2.67, Cr2 −0.53, Cr3 +0.62 meV.", "Cooled in UppASD, the model ends in a spiral with a period of about 14 Å, 0.31 meV per spin below this order. That gain is 40.5% of the cooled state's energy. In that state the Cr2–Cr2 pairs at 4.80 Å that are parallel in this order have a mean cosine of −0.26, and the Cr2–Cr3 pairs at 5.35 Å that are parallel in this order have a mean cosine of +0.19.", "In a classical Monte Carlo (UppASD) the cooled state orders at 3.2 K, against 7.0 K in mean field. Since that state isn't the collinear order that was calculated, neither of its temperatures is given as a value.", "The remaining notes are on the crystal's structure and ground state.", "The magnetic order is undecided, since the lowest states are too close to rank with confidence.", "The gap depends on the order: in r²SCAN+U and on the same k-points, another state, with opposed spins and no net moment, has a gap that is 0.12 eV wider."]}, "run_times": {"this_property": ["r²SCAN+U single point, 21 runs (48 atoms, spin-polarised): from 14 s (16 k-points) to 30 s (18 k-points) on 16 vCPUs (AMD EPYC), summing to 6.8 min.", "r²SCAN+U single point, 4 runs (24 atoms, 36 k-points, spin-polarised): 36 to 38 s each on 4 vCPUs (AMD EPYC), summing to 2.5 min.", "UppASD, classical Heisenberg Monte Carlo temperature scan with the model's ground state (3 spins and 18 couplings per cell, supercells of some thousands of spins): 52 s on 16 vCPUs (AMD EPYC).", "Together these used 2.2 vCPU-hours."]}}